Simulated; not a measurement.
{"formula": "Ag2MgGeSe4", "space_group": "I-4", "property": "Seebeck coefficient against doping and temperature", "of": {"carriers": "electrons"}, "method": {"name": "Boltzmann equation at a constant relaxation time, on HSE06's bands with spin–orbit coupling, as our own script fitted them to its levels and r²SCAN's", "program": "The DFT code and BoltzTraP2 26.3.1", "known_error": "In our tests on 16 doped crystals with gaps under 1 eV in r²SCAN, it missed 66 measured coefficients by 20 μV/K in the median, and nine in ten by under 70."}, "notes": ["BoltzTraP2 interpolated the bands from 239 k-points that symmetry leaves distinct, and misses further points near the edges by about 2 meV.", "Each mass is that of one parabolic band with as many electrons and the same conductivity or Seebeck coefficient.", "The values without an axis are for grains of all orientations side by side.", "While one sign of carrier conducts, the coefficient depends on how the relaxation time changes with energy, and not on its length. The second set of values has scattering in proportion to the density of states, which in doped crystals missed measurements by more, nearly always falling short, and sometimes had the wrong sign.", "Doping only moves the Fermi level in the static crystal's bands, which is crude at 10²¹ per cm³. Phonon drag and polarons are left out, and whether the crystal can be so doped or so heated isn't calculated.", "The remaining notes are on the crystal's structure and ground state.", "r²SCAN+rVV10 puts Cu's and Ag's filled d levels too high, so such a compound's gap is typically 0.6 to 1.1 eV too narrow, and can close."], "caution": "Some of these results are doubtful; see the notes after them.", "structure": {"cell": {"a": 5.997, "c": 11.311}, "sites": [["Ag", "2a", 0, 0, 0], ["Ag", "2c", 0, 0.5, 0.25], ["Mg", "2b", 0, 0, 0.5], ["Ge", "2d", 0, 0.5, 0.75], ["Se", "8g", 0.2252, 0.2665, 0.63]], "relaxed_in": "r²SCAN+rVV10", "starting_structure": "a calculated one from the Alexandria database"}, "values": {"net_doping_per_cm3": [1e+18, 1e+19, 1e+20, 1e+21], "seebeck_coefficient_microvolt_per_K": {"300 K": [-258, -97, -27, null], "600 K": [-349, -167, -61, null], "900 K": [-411, -223, -101, null]}, "seebeck_coefficient_with_scattering_by_density_of_states_microvolt_per_K": {"300 K": [-206, -59, -2, null], "600 K": [-291, -114, -1, null], "900 K": [-344, -156, -13, null]}, "seebeck_coefficient_by_axis_microvolt_per_K": {"a": {"300 K": [-258, -97, -27, null], "600 K": [-350, -168, -63, null], "900 K": [-412, -225, -107, null]}, "c": {"300 K": [-257, -97, -26, null], "600 K": [-348, -166, -56, null], "900 K": [-408, -220, -88, null]}}, "conductivity_over_relaxation_time_1e18_per_ohm_m_s": {"300 K": [0.17, 1.6, 11, null], "600 K": [0.15, 1.5, 10, null], "900 K": [0.14, 1.3, 9.4, null]}, "conductivity_over_relaxation_time_by_axis_1e18_per_ohm_m_s": {"a": {"300 K": [0.17, 1.6, 11, null], "600 K": [0.15, 1.5, 10, null], "900 K": [0.14, 1.3, 9.5, null]}, "c": {"300 K": [0.17, 1.6, 11, null], "600 K": [0.16, 1.5, 10, null], "900 K": [0.14, 1.3, 9.0, null]}}, "undoped_seebeck_coefficient_microvolt_per_K": {"900 K": -666}, "undoped_seebeck_coefficient_with_scattering_by_density_of_states_microvolt_per_K": {"900 K": -847}, "undoped_seebeck_coefficient_by_axis_microvolt_per_K": {"a": {"900 K": -672}, "c": {"900 K": -654}}, "undoped_conductivity_over_relaxation_time_1e18_per_ohm_m_s": {"900 K": 0.0004}, "undoped_conductivity_over_relaxation_time_by_axis_1e18_per_ohm_m_s": {"a": {"900 K": 0.0004}, "c": {"900 K": 0.00041}}, "undoped_carriers_of_each_sign_per_cm3": {"900 K": 2500000000000000.0}, "fermi_level_above_the_conduction_band_bottom_eV": {"300 K": [-0.01, 0.1, 0.39, null], "600 K": [-0.08, 0.07, 0.37, null], "900 K": [-0.17, 0.03, 0.33, null]}, "conductivity_mass_in_electron_masses": {"300 K": [0.17, 0.18, 0.26, null], "600 K": [0.18, 0.19, 0.27, null], "900 K": [0.2, 0.21, 0.3, null]}, "seebeck_mass_in_electron_masses": {"300 K": [0.16, 0.16, 0.19, null], "600 K": [0.16, 0.17, 0.22, null], "900 K": [0.18, 0.18, 0.26, null]}, "highest_power_factor_over_relaxation_time_1e10_W_per_m_K2_s": {"300 K": 1.5, "600 K": 6.5, "900 K": 15}, "doping_at_that_power_factor_per_cm3": {"300 K": 6e+18, "600 K": 2e+20, "900 K": 3e+20}, "seebeck_coefficient_at_that_power_factor_microvolt_per_K": {"300 K": -130, "600 K": -62, "900 K": -90}, "with_a_coefficient_of_at_least_100_microvolt_per_K": {"highest_power_factor_over_relaxation_time_1e10_W_per_m_K2_s": {"600 K": 4.2, "900 K": 9.6}, "doping_at_that_power_factor_per_cm3": {"600 K": 2e+19, "900 K": 1e+20}, "seebeck_coefficient_at_that_power_factor_microvolt_per_K": {"600 K": -137, "900 K": -100}}, "gap_of_these_bands_eV": 1.54}, "ground_state": {"method": "r²SCAN+rVV10", "program": "dft", "energy_above_hull_meV_per_atom": 29, "magnetic_order": "none"}, "notes_on_the_results": {"notes": ["The bands are r²SCAN's, corrected by a fit to HSE06's own levels at 36 k-points. Near the edges the fit misses a point that is left out of it by about 2 meV, on average.", "The bands have a gap of 1.54 eV, against a gap of 0.98 eV in r²SCAN with spin–orbit coupling.", "Within 0.3 eV of their bottom, the conduction bands have minima at Γ (one valley).", "The undoped values hang on the gap, and the coefficient above all on the assumption that electrons and holes have the same relaxation time. At 900 K they hold only for a perfect crystal, since a real one's defects can outnumber so few carriers. At 900 K the coefficient can be tens of μV/K off, since the sums count no state over 18 kT from the Fermi level. At 300 and 600 K the gap is too wide for the sums to give them.", "A null Seebeck coefficient at one doping is where the Fermi level would lie over 0.5 eV beyond the gap, which wasn't calculated.", "The highest power factor is sought among the dopings of 10¹⁷ to 10²¹ per cm³ that give the coefficient the carriers' own sign, and leave the Fermi level within 0.5 eV of the gap. At 600 and 900 K it is still rising at one of those limits. At 600 and 900 K its coefficient is under 100 μV/K in size, so the carriers' own conduction of heat would leave a poor thermoelectric."]}, "run_times": {"this_property": ["r²SCAN single point, 2 runs (8 atoms): 6 s (4×4×4 k-mesh) and 15 s (200 k-points) on 4 vCPUs (AMD EPYC).", "r²SCAN single point with band energies, 2 runs (8 atoms, 4×4×4 k-mesh): 7 s (bands at 3 k-points) and 20 s (bands at 62 k-points) on 4 vCPUs (AMD EPYC).", "r²SCAN+SOC single point with band energies, 6 runs (8 atoms, 4×4×4 k-mesh): from 15 s (bands at 15 k-points) to 45 s (bands at 102 k-points) on 16 vCPUs, summing to 2.8 min.", "r²SCAN+SOC single point with band energies (8 atoms, 4×4×4 k-mesh, bands at 5 k-points): 34 s on 4 vCPUs (AMD EPYC).", "Gaussian-process model of a hybrid's correction to the bands, 3 runs: 2 s each on 4 vCPUs, summing to 6 s.", "HSE06+SOC single point with band energies, 2 runs (8 atoms, 16 k-points, light settings): 2.8 min (bands at 13 k-points) and 7.0 min (bands at 18 k-points) on 16 vCPUs.", "BoltzTraP2, band interpolation and Boltzmann transport (8 atoms, 10 bands, 239 irreducible k-points): 17 s on 4 vCPUs (Intel Xeon).", "BoltzTraP2, band interpolation and search for valleys (8 atoms, 10 bands, 239 irreducible k-points): 14 s on 4 vCPUs (Intel Xeon).", "Together these used 3.5 vCPU-hours."]}}